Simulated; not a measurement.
{"formula": "Ga2AsP", "space_group": "P-4m2", "property": "electric field gradients and quadrupole couplings", "method": {"name": "r²SCAN", "program": "dft", "known_error": "In our tests on 74 crystals, 83 quadrupole couplings of various elements lay typically 10% from the measured ones, and within 25% four times in five, though small ones can be far off."}, "notes": ["The gradients are for atoms at rest. Vzz is the tensor's principal value of largest size. A coupling is the size of eQVzz/h, for the isotope's tabulated quadrupole moment Q (Stone, IAEA, INDC(NDS)-0833, 2021).", "The remaining notes are on the crystal's structure and ground state.", "The gap in r²SCAN is typically 20 to 30% too narrow, by our tests."], "caution": "Some of these results are doubtful; see the notes after them.", "values": {"sites": {"Ga": {"Vzz_1e21_V_per_m2": -0.41, "asymmetry": 0.84, "isotope": "69Ga", "quadrupole_coupling_size_MHz": 1.7, "highest_NQR_line_MHz": 0.943}, "As": {"Vzz_1e21_V_per_m2": 1.25, "asymmetry": 0.0, "Vzz_axis": "along c", "isotope": "75As", "quadrupole_coupling_size_MHz": 9.4, "highest_NQR_line_MHz": 4.7}, "P": {"Vzz_1e21_V_per_m2": -0.53, "asymmetry": 0.0}}}, "structure": {"cell": {"a": 3.929, "c": 5.559}, "sites": [["Ga", "2g", 0, 0.5, 0.2585], ["As", "1a", 0, 0, 0], ["P", "1c", 0.5, 0.5, 0.5]], "relaxed_in": "r²SCAN", "starting_structure": "an ordered model of a disordered alloy, made by putting other elements into a structure from the Materials Project or the Crystallography Open Database and relaxing it with the learned potential PET-OMat"}, "ground_state": {"method": "r²SCAN", "program": "dft", "energy_above_hull_meV_per_atom": 8, "magnetic_order": "none"}, "notes_on_the_results": {"notes": ["By Löwdin's projections, As's p orbital along the axis of Vzz holds 1.21 electrons, and the two across it 1.22 each on average. These counts move charge from anions to cations, so they compare only between sites with like neighbours, and to about 0.03 electron. In our tests an imbalance of under 0.2 electron followed the gradient poorly.", "Where the asymmetry is near 1, Vzz's sign and axis say little."]}, "run_times": {"this_property": ["r²SCAN single point with electric field gradients (4 atoms, 490 k-points): 4 s on 4 vCPUs (AMD EPYC).", "r²SCAN single point (4 atoms, 490 k-points): 8 s on 4 vCPUs (AMD EPYC).", "Together these used 48 vCPU-seconds."]}}